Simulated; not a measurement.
{"material": "amorphous Ta₇₂Si₂₈ oxide", "family": "amorphous high-κ oxides", "design": {"base": "Ta", "second": "Si", "second_percent": 28, "third": null, "third_percent": 0, "fourth": null, "fourth_percent": 0, "nitrogen": 0}, "nominal_atomic_percent": {"O": 70.24, "Si": 8.33, "Ta": 21.43}, "method": "One cell of this glass, which learned potentials quenched from the melt and DFT then relaxed. One cell's values scatter about the glass's. Springs kept the hot anions from pairing. So fast a quench leaves more disorder than a real glass has, and the composition may really crystallise or unmix. VASP then calculated the cells in r²SCAN+rVV10 at one k-point, without spin. A cell counts as relaxed if no force is over 0.15 eV/Å. A learned potential proposes how the ions follow a strain or a field, and directions in which it slides are pinned. That can leave one cell's modulus a fifth too high. The moduli are Voigt's averages, an upper bound. Neighbours are counted within 1.32 times the cation's usual distance to its three nearest anions, and their means are over the cations. The mean bond length averages each kind of bond's median. The formation energy is from the elements' crystals and molecules, whose runs had their own cutoff and k-meshes, with no correction. The electrons' responses are plain r²SCAN's. The spectrum is of independent electrons on a finer mesh, with the empty bands raised by HSE06's shift. Tauc's line is fitted where α is 30,000 to 200,000 per cm, and no gap is given where it ends well below the cells' lowest transitions. The index is at 633 nm, from ε∞ in a finite field, with that spectrum's dispersion.", "check_against_measurements": {"summary": "Against measurements on dense films and bulk glasses of oxides and oxynitrides, this method's mean error, and its root-mean-square error in a change, were: density 1% low and 5% (45 cases); Young's modulus 18% low and 21% (29 cases); index 1% high and 3% (34 cases); dielectric constant κ 3% low and 37% (76 cases); Tauc gap 13% low and 23% (31 cases, and 1 with no value). Over amorphous materials of all sorts, they were 1% high and 2% for 50 bond lengths, and 1% high and 13% for 53 coordination numbers. No formation energy or thermal conductivity was compared.", "properties": {"density": {"bar": "met", "least_change_taken_as_resolved": "12%"}, "Young's modulus": {"bar": "missed, with an error in a change of 21% (23% among films), against a bar of 11% and 64% for predicting no change", "least_change_taken_as_resolved": "26%"}, "refractive index": {"bar": "missed, with an error in a change of 4.1% among films, against a bar of 3.5% and 19% for predicting no change", "least_change_taken_as_resolved": "7%"}, "dielectric constant κ": {"bar": "missed, with an error in a change of 37% (45% among films), against a bar of 15% and 90% for predicting no change", "least_change_taken_as_resolved": "57%"}, "Tauc gap": {"bar": "missed, with an error in a change of 23%, against a bar of 9% and 39% for predicting no change", "least_change_taken_as_resolved": "26%"}, "mean bond length": {"bar": "missed, with an error in a change of 2.7% among films, against a bar of 2% and 22% for predicting no change", "least_change_taken_as_resolved": "4%"}, "mean coordination number": {"bar": "missed, with an error in a change of 13% (15% among films), against a bar of 10% and 69% for predicting no change", "least_change_taken_as_resolved": "17%"}}}, "atoms_in_the_cell": {"O": 73, "Si": 9, "Ta": 22}, "density_g_per_cm3": 5.967, "youngs_modulus_gpa": 94.291, "mean_coordination": 4.968, "mean_bond_length_angstrom": 1.859, "formation_energy_ev_per_atom": -3.015, "static_dielectric_constant": 13.293, "refractive_index": 1.926, "tauc_gap_ev": 4.954, "bulk_modulus_gpa": 66.58, "shear_modulus_gpa": 37.3, "electronic_dielectric_constant": 3.579, "hse06_gap_between_levels_at_gamma_ev": 4.891, "failures": [], "structure_from_the_learned_potential": {"cubic_cell_side_angstrom": 11.469, "positions_angstrom": {"O": [[4.996, 2.119, 11.18], [7.914, 1.354, 6.514], [3.713, 9.471, 7.098], [6.02, 3.535, 6.625], [4.436, 0.29, 3.168], [10.301, 4.653, 3.967], [4.199, 7.955, 4.907], [9.882, 4.816, 1.38], [1.856, 0.833, 4.074], [6.493, 9.751, 2.914], [6.473, 2.095, 4.328], [0.788, 4.221, 8.915], [8.861, 1.774, 0.561], [5.404, 4.455, 3.899], [8.882, 10.729, 11.199], [2.191, 11.451, 1.24], [1.154, 9.751, 10.484], [11.428, 6.021, 11.067], [2.56, 9.992, 4.828], [7.807, 6.666, 7.54], [5.483, 10.356, 8.865], [0.621, 3.131, 5.208], [0.519, 7.655, 8.749], [0.045, 5.72, 6.517], [4.776, 7.581, 0.461], [2.976, 3.204, 3.778], [6.111, 7.253, 2.936], [8.644, 6.483, 2.967], [4.117, 1.724, 5.824], [9.467, 9.068, 2.527], [11.45, 7.676, 4.268], [5.652, 3.168, 1.963], [10.277, 3.713, 10.506], [9.901, 7.951, 6.811], [3.602, 5.834, 2.948], [8.073, 8.847, 9.093], [3.537, 5.699, 8.748], [8.73, 4.419, 5.982], [7.95, 8.348, 4.988], [0.431, 9.634, 6.464], [2.48, 7.107, 10.749], [8.24, 11.37, 4.305], [7.568, 4.321, 8.725], [7.958, 3.931, 3.003], [0.751, 8.125, 1.297], [6.101, 6.04, 5.688], [8.78, 5.848, 10.646], [5.878, 11.402, 5.509], [6.817, 0.939, 1.997], [4.3, 4.83, 11.341], [8.62, 10.349, 6.778], [6.242, 6.098, 10.09], [10.217, 8.31, 10.996], [7.198, 3.86, 11.287], [10.497, 2.999, 7.36], [11.166, 0.406, 0.211], [3.212, 3.032, 9.707], [2.7, 3.732, 6.675], [10.403, 0.39, 5.555], [7.333, 8.484, 0.836], [2.952, 3.13, 1.037], [5.381, 1.39, 8.303], [3.736, 9.351, 2.32], [0.917, 1.455, 9.613], [4.634, 8.006, 9.11], [0.552, 10.343, 3.415], [1.52, 0.86, 6.539], [9.738, 1.24, 9.616], [5.248, 10.455, 0.104], [6.903, 0.829, 10.553], [6.188, 8.701, 6.995], [3.244, 0.258, 10.174], [2.068, 7.637, 6.216]], "Si": [[8.79, 0.164, 5.827], [9.668, 0.69, 11.151], [7.434, 5.021, 10.182], [10.112, 5.127, 11.282], [3.101, 8.781, 5.775], [5.005, 9.095, 7.989], [9.217, 4.97, 2.833], [3.869, 3.283, 11.162], [6.509, 3.377, 3.374]], "Ta": [[2.826, 10.936, 2.957], [7.896, 8.209, 3.204], [7.279, 4.98, 6.931], [6.435, 0.108, 3.71], [2.537, 4.211, 8.43], [4.393, 6.6, 10.338], [0.662, 11.105, 5.392], [8.546, 8.95, 10.886], [0.263, 7.657, 6.916], [10.72, 4.215, 5.8], [2.383, 2.219, 5.423], [0.755, 7.746, 10.787], [8.096, 8.538, 7.132], [10.973, 2.624, 9.131], [5.956, 1.651, 6.519], [11.304, 8.711, 2.832], [6.968, 2.068, 0.478], [5.354, 9.117, 1.308], [3.873, 4.039, 2.482], [5.12, 0.37, 9.918], [5.055, 6.462, 4.211], [1.458, 0.033, 10.925]]}}, "structure_relaxed_by_dft": {"cubic_cell_side_angstrom": 11.455, "positions_angstrom": {"O": [[5.007, 2.113, 11.153], [7.908, 1.376, 6.511], [3.688, 9.458, 7.117], [5.986, 3.544, 6.64], [4.438, 0.291, 3.169], [10.295, 4.658, 3.949], [4.214, 7.984, 4.905], [9.87, 4.823, 1.367], [1.839, 0.844, 4.045], [6.484, 9.749, 2.929], [6.437, 2.103, 4.332], [0.784, 4.198, 8.887], [8.861, 1.774, 0.575], [5.412, 4.49, 3.829], [8.863, 10.708, 11.195], [2.185, 11.422, 1.242], [1.165, 9.73, 10.473], [11.416, 6.014, 11.036], [2.56, 10.002, 4.836], [7.815, 6.656, 7.52], [5.494, 10.339, 8.852], [0.635, 3.14, 5.188], [0.534, 7.647, 8.742], [0.044, 5.708, 6.518], [4.778, 7.555, 0.483], [3.016, 3.202, 3.73], [6.083, 7.28, 2.916], [8.607, 6.459, 2.968], [4.122, 1.716, 5.807], [9.462, 9.06, 2.533], [11.424, 7.661, 4.312], [5.64, 3.143, 1.941], [10.261, 3.702, 10.485], [9.89, 7.952, 6.815], [3.578, 5.853, 2.948], [8.052, 8.84, 9.082], [3.529, 5.69, 8.757], [8.704, 4.398, 5.944], [7.939, 8.341, 4.992], [0.44, 9.634, 6.475], [2.484, 7.094, 10.76], [8.236, 11.369, 4.301], [7.58, 4.31, 8.707], [7.956, 3.892, 2.973], [0.737, 8.099, 1.301], [6.084, 6.035, 5.671], [8.769, 5.854, 10.622], [5.881, 11.377, 5.53], [6.828, 0.941, 2.011], [4.265, 4.808, 11.413], [8.613, 10.347, 6.77], [6.207, 6.055, 10.079], [10.213, 8.307, 10.974], [7.205, 3.867, 11.288], [10.469, 2.984, 7.327], [11.153, 0.398, 0.214], [3.21, 3.025, 9.684], [2.726, 3.73, 6.641], [10.399, 0.413, 5.552], [7.33, 8.472, 0.862], [2.921, 3.061, 1.025], [5.376, 1.388, 8.304], [3.731, 9.323, 2.338], [0.913, 1.451, 9.596], [4.629, 8.001, 9.123], [0.551, 10.314, 3.428], [1.537, 0.89, 6.522], [9.717, 1.228, 9.599], [5.248, 10.434, 0.111], [6.913, 0.822, 10.546], [6.163, 8.664, 6.985], [3.25, 0.271, 10.175], [2.07, 7.619, 6.192]], "Si": [[8.787, 0.185, 5.824], [9.652, 0.683, 11.139], [7.429, 5.01, 10.164], [10.1, 5.12, 11.252], [3.1, 8.781, 5.774], [4.994, 9.081, 7.987], [9.199, 4.953, 2.818], [3.847, 3.254, 11.15], [6.494, 3.371, 3.354]], "Ta": [[2.823, 10.917, 2.96], [7.883, 8.201, 3.199], [7.262, 4.974, 6.911], [6.42, 0.113, 3.722], [2.538, 4.202, 8.401], [4.368, 6.592, 10.34], [0.675, 11.108, 5.391], [8.531, 8.927, 10.876], [0.266, 7.655, 6.899], [10.7, 4.214, 5.781], [2.396, 2.243, 5.368], [0.752, 7.747, 10.771], [8.077, 8.537, 7.119], [10.949, 2.615, 9.101], [5.944, 1.653, 6.524], [11.296, 8.678, 2.853], [6.964, 2.071, 0.489], [5.357, 9.093, 1.33], [3.869, 4.07, 2.406], [5.13, 0.354, 9.924], [5.03, 6.471, 4.196], [1.459, 0.034, 10.913]]}}, "run_times": ["melt and quench on the learned potential PET-MAD-S 1.6 (with VASP's single points, to correct its pressure), 6 runs (101 to 104 atoms): 5,160 to 9,896 s each on 4 vCPUs (AMD EPYC).", "r²SCAN+rVV10 relaxation in VASP, 6 runs (101 to 104 atoms): 388 to 2,148 s each on 16 vCPUs (AMD EPYC, Intel Xeon).", "r²SCAN response to a field in VASP, 4 runs (101 to 104 atoms): 1,765 to 2,990 s each on 16 vCPUs (AMD EPYC).", "r²SCAN+rVV10 force constants in VASP, 4 runs (101 to 104 atoms): 530 to 1,048 s each on 16 vCPUs (AMD EPYC, Intel Xeon).", "r²SCAN+rVV10 elastic constants in VASP, 6 runs (101 to 104 atoms): 1,096 to 1,418 s each on 16 vCPUs (AMD EPYC, Intel Xeon).", "HSE06 levels in VASP, 4 runs (101 to 104 atoms): 207 to 288 s each on 16 vCPUs (AMD EPYC, Intel Xeon).", "r²SCAN optical spectrum in VASP, 4 runs (101 to 104 atoms): 538 to 1,349 s each on 16 vCPUs (AMD EPYC)."]}